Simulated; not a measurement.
{"series": "Hf0.5Zr0.5O2 with 4 X on cation sites and 4 F on anion sites, in a cell of 32 formula units, stress-free", "what_changes": "the element X", "about": "These values are gathered from the members' own records, and the series may have further members that aren't given here. A pair of members is compared in the methods that have both. The methods disagree on it if two put it in opposite orders, each by more than any stated margin, and it's otherwise too close to tell if one is within that margin. Signs are counted likewise. A percentage is null where the mean size is within the margin. Agreement between methods doesn't show that they're right.", "quantities": [{"quantity": "the monoclinic (P2₁/c) phase's energy over the polar phase's, in meV per formula unit", "methods_and_checks": ["DFT, from structures that the learned potential PET-MAD proposed. Each semilocal functional has its own relaxations, and any other method is a single point on those of r²SCAN+rVV10. The nearest checks against measurements follow, for r²SCAN+rVV10. The tetragonal phase's energy over the monoclinic's at 0 K, against the heats of that change in hot HfO2 and ZrO2: 28% too high on 2 values (mark 30%); the change is 98% off. This missed our marks. Whether the dopants with which one lab found a high remanent polarisation (Y, La, Sr, Ba, Nd, Sm and Er) favour polar over monoclinic HfO2, at 6.25%, more than those with a low one (Al, Ga, In, Mg, Co and Ni): 42 of 42 pairs go the right way. This met our marks. The order within either group wasn't tested. Which way HfO2's phases move with more Y, Sr, Ba, Mg or Ce, against experiment: 5 of 6 go the right way. This met our marks. The wrong one is Mg's."], "members": [{"member": "Al", "note": "Its own record lists a doubt. Of two searches for the stress-free polar phase, before any neutral vacancy was added, the less distorted cell was kept, which lay 17% of the way to another phase or variant. The other, at 40%, was 10 meV per formula unit lower in r²SCAN+rVV10.", "r²SCAN+rVV10": -44.1, "r²SCAN": -57.4, "PBEsol": -56.3, "LDA": -47.1, "HSE06": -69.3}, {"member": "Y", "r²SCAN+rVV10": -29.2, "r²SCAN": -45.5, "PBEsol": -47.4, "LDA": -35.0, "HSE06": -58.2}, {"member": "La", "r²SCAN+rVV10": -13.8, "r²SCAN": -29.3, "PBEsol": -30.0, "LDA": -16.5, "HSE06": -43.5}, {"member": "Gd", "r²SCAN+rVV10": -26.5, "r²SCAN": -43.5, "PBEsol": -45.0, "LDA": -31.7, "HSE06": -55.6}], "agreement": {"margin": 2.0, "all methods": {"on_each_member's_sign": {"agree": 4, "disagree": 0}, "on_each_pair's_order": {"agree": 5, "disagree": 0, "too_close_to_tell": 1}}, "r²SCAN against r²SCAN+rVV10": {"on_each_member's_sign": {"agree": 4, "disagree": 0}, "on_each_pair's_order": {"agree": 5, "disagree": 0, "too_close_to_tell": 1}, "mean_difference": -15.5, "mean_absolute_difference_as_percent_of_the_mean_size": 54.7, "mean_absolute_difference_in_changes_between_members_as_percent_of_their_mean_size": 12.7}, "PBEsol against r²SCAN+rVV10": {"on_each_member's_sign": {"agree": 4, "disagree": 0}, "on_each_pair's_order": {"agree": 6, "disagree": 0}, "mean_difference": -16.3, "mean_absolute_difference_as_percent_of_the_mean_size": 57.3, "mean_absolute_difference_in_changes_between_members_as_percent_of_their_mean_size": 22.3}, "LDA against r²SCAN+rVV10": {"on_each_member's_sign": {"agree": 4, "disagree": 0}, "on_each_pair's_order": {"agree": 6, "disagree": 0}, "mean_difference": -4.17, "mean_absolute_difference_as_percent_of_the_mean_size": 14.7, "mean_absolute_difference_in_changes_between_members_as_percent_of_their_mean_size": 12.3}, "HSE06 against r²SCAN+rVV10": {"on_each_member's_sign": {"agree": 4, "disagree": 0}, "on_each_pair's_order": {"agree": 6, "disagree": 0}, "mean_difference": -28.2, "mean_absolute_difference_as_percent_of_the_mean_size": 99.5, "mean_absolute_difference_in_changes_between_members_as_percent_of_their_mean_size": 14.5}}}, {"quantity": "the tetragonal (P4₂/nmc) phase's energy over the polar phase's, in meV per formula unit", "methods_and_checks": ["DFT, from structures that the learned potential PET-MAD proposed. Each semilocal functional has its own relaxations, and any other method is a single point on those of r²SCAN+rVV10. The nearest checks against measurements follow, for r²SCAN+rVV10. The tetragonal phase's energy over the monoclinic's at 0 K, against the heats of that change in hot HfO2 and ZrO2: 28% too high on 2 values (mark 30%); the change is 98% off. This missed our marks. Whether the dopants with which one lab found a high remanent polarisation (Y, La, Sr, Ba, Nd, Sm and Er) favour polar over monoclinic HfO2, at 6.25%, more than those with a low one (Al, Ga, In, Mg, Co and Ni): 42 of 42 pairs go the right way. This met our marks. The order within either group wasn't tested. Which way HfO2's phases move with more Y, Sr, Ba, Mg or Ce, against experiment: 5 of 6 go the right way. This met our marks. The wrong one is Mg's."], "members": [{"member": "Al", "note": "Its own record lists a doubt. Of two searches for the stress-free polar phase, before any neutral vacancy was added, the less distorted cell was kept, which lay 17% of the way to another phase or variant. The other, at 40%, was 10 meV per formula unit lower in r²SCAN+rVV10. The cell that is listed as tetragonal is so only on average. It has distorted with the cell's own period, and only 54% of the Hf and Zr that could have eight bonds keep them. An undistorted tetragonal phase would lie higher.", "r²SCAN+rVV10": -23.1, "r²SCAN": -22.0, "PBEsol": -20.8, "LDA": -28.7, "HSE06": -22.2}, {"member": "Y", "note": "Its own record lists a doubt. Of the Hf and Zr that could have eight bonds in the tetragonal cell, fewer keep them in PBEsol (32%) than in r²SCAN+rVV10 (79%). So that cell has distorted there, and part of the difference between the functionals is one of structure.", "r²SCAN+rVV10": 34.2, "r²SCAN": 37.3, "LDA": 17.9, "HSE06": 36.3}, {"member": "La", "note": "Its own record lists a doubt. The cell that is listed as tetragonal is so only on average. It has distorted with the cell's own period, and only 36% of the Hf and Zr that could have eight bonds keep them. An undistorted tetragonal phase would lie higher.", "r²SCAN+rVV10": 13.1, "r²SCAN": 14.1, "PBEsol": 10.1, "LDA": 4.1, "HSE06": 13.5}, {"member": "Gd", "r²SCAN+rVV10": 29.5, "r²SCAN": 33.6, "PBEsol": 27.1, "LDA": 13.3, "HSE06": 31.8}]}, {"quantity": "the polar phase's gap, in eV", "methods_and_checks": ["DFT, from structures that the learned potential PET-MAD proposed. Each semilocal functional has its own relaxations, and any other method is a single point on those of r²SCAN+rVV10. The gap counts a defect's level. The nearest checks against measurements follow. The HSE06 gap, against a film of Hf0.5Zr0.5O2: 6% too high on 1 value (mark 10%). This met our marks."], "members": [{"member": "Al", "note": "Its own record lists a doubt. Of two searches for the stress-free polar phase, before any neutral vacancy was added, the less distorted cell was kept, which lay 17% of the way to another phase or variant. The other, at 40%, was 10 meV per formula unit lower in r²SCAN+rVV10.", "r²SCAN+rVV10": 4.53, "r²SCAN": 4.56, "PBEsol": 4.0, "LDA": 3.99, "HSE06": 5.66}, {"member": "Y", "r²SCAN+rVV10": 4.59, "r²SCAN": 4.59, "PBEsol": 4.05, "LDA": 4.06, "HSE06": 5.72}, {"member": "La", "r²SCAN+rVV10": 4.46, "r²SCAN": 4.48, "PBEsol": 3.93, "LDA": 3.92, "HSE06": 5.59}, {"member": "Gd", "r²SCAN+rVV10": 4.55, "r²SCAN": 4.55, "PBEsol": 4.02, "LDA": 4.03, "HSE06": 5.69}], "agreement": {"margin": 0.03, "all methods": {"on_each_member's_sign": {"agree": 4, "disagree": 0}, "on_each_pair's_order": {"agree": 3, "disagree": 0, "too_close_to_tell": 3}}, "r²SCAN against r²SCAN+rVV10": {"on_each_member's_sign": {"agree": 4, "disagree": 0}, "on_each_pair's_order": {"agree": 4, "disagree": 0, "too_close_to_tell": 2}, "mean_difference": 0.0125, "mean_absolute_difference_as_percent_of_the_mean_size": 0.3, "mean_absolute_difference_in_changes_between_members_as_percent_of_their_mean_size": 26.8}, "PBEsol against r²SCAN+rVV10": {"on_each_member's_sign": {"agree": 4, "disagree": 0}, "on_each_pair's_order": {"agree": 4, "disagree": 0, "too_close_to_tell": 2}, "mean_difference": -0.533, "mean_absolute_difference_as_percent_of_the_mean_size": 11.7, "mean_absolute_difference_in_changes_between_members_as_percent_of_their_mean_size": 7.3}, "LDA against r²SCAN+rVV10": {"on_each_member's_sign": {"agree": 4, "disagree": 0}, "on_each_pair's_order": {"agree": 4, "disagree": 0, "too_close_to_tell": 2}, "mean_difference": -0.532, "mean_absolute_difference_as_percent_of_the_mean_size": 11.7, "mean_absolute_difference_in_changes_between_members_as_percent_of_their_mean_size": 17.1}, "HSE06 against r²SCAN+rVV10": {"on_each_member's_sign": {"agree": 4, "disagree": 0}, "on_each_pair's_order": {"agree": 4, "disagree": 0, "too_close_to_tell": 2}, "mean_difference": 1.13, "mean_absolute_difference_as_percent_of_the_mean_size": 25.0, "mean_absolute_difference_in_changes_between_members_as_percent_of_their_mean_size": 7.3}}}, {"quantity": "the barrier to uniform reversal by the tetragonal structure, in meV per formula unit", "methods_and_checks": ["DFT, from structures that the learned potential PET-MAD proposed. Each semilocal functional has its own relaxations, and any other method is a single point on those of r²SCAN+rVV10. A barrier is its top over the starting state, so it leaves out the larger climb from any lower structure on the way. Barriers have no measured values. The nearest checks against measurements follow, for r²SCAN+rVV10. The steepest slope of a uniform reversal's energy against its polarisation, on the route where it's least, against the coercive fields along c of (111) HfO2 films with Ce, Y or Zr: 7.7 times as large on 5 values (mark 50%). This missed our marks. Films switch by nuclei and moving walls."], "members": [{"member": "Al", "note": "Its own record lists a doubt. Of two searches for the stress-free polar phase, before any neutral vacancy was added, the less distorted cell was kept, which lay 17% of the way to another phase or variant. The other, at 40%, was 10 meV per formula unit lower in r²SCAN+rVV10.", "r²SCAN+rVV10": 52.3, "r²SCAN": 46.6, "PBEsol": 48.8, "LDA": 52.9, "HSE06": 46.6}, {"member": "Y", "r²SCAN+rVV10": 43.4, "r²SCAN": 51.5, "PBEsol": 41.3, "LDA": 35.6, "HSE06": 43.6}, {"member": "La", "r²SCAN+rVV10": 47.3, "r²SCAN": 44.1, "PBEsol": 43.8, "LDA": 43.3, "HSE06": 44.3}, {"member": "Gd", "r²SCAN+rVV10": 57.0, "r²SCAN": 54.7, "PBEsol": 53.5, "LDA": 50.9, "HSE06": 52.1}], "agreement": {"margin": 2.0, "all methods": {"on_each_member's_sign": {"agree": 4, "disagree": 0}, "on_each_pair's_order": {"agree": 3, "disagree": 2, "too_close_to_tell": 1}}, "r²SCAN against r²SCAN+rVV10": {"on_each_member's_sign": {"agree": 4, "disagree": 0}, "on_each_pair's_order": {"agree": 4, "disagree": 2}, "mean_difference": -0.775, "mean_absolute_difference_as_percent_of_the_mean_size": 9.6, "mean_absolute_difference_in_changes_between_members_as_percent_of_their_mean_size": 92.4}, "PBEsol against r²SCAN+rVV10": {"on_each_member's_sign": {"agree": 4, "disagree": 0}, "on_each_pair's_order": {"agree": 6, "disagree": 0}, "mean_difference": -3.15, "mean_absolute_difference_as_percent_of_the_mean_size": 6.3, "mean_absolute_difference_in_changes_between_members_as_percent_of_their_mean_size": 9.2}, "LDA against r²SCAN+rVV10": {"on_each_member's_sign": {"agree": 4, "disagree": 0}, "on_each_pair's_order": {"agree": 5, "disagree": 0, "too_close_to_tell": 1}, "mean_difference": -4.32, "mean_absolute_difference_as_percent_of_the_mean_size": 9.2, "mean_absolute_difference_in_changes_between_members_as_percent_of_their_mean_size": 59.6}, "HSE06 against r²SCAN+rVV10": {"on_each_member's_sign": {"agree": 4, "disagree": 0}, "on_each_pair's_order": {"agree": 5, "disagree": 0, "too_close_to_tell": 1}, "mean_difference": -3.35, "mean_absolute_difference_as_percent_of_the_mean_size": 6.9, "mean_absolute_difference_in_changes_between_members_as_percent_of_their_mean_size": 42.8}}}, {"quantity": "the barrier to uniform reversal across the cation planes, in meV per formula unit", "methods_and_checks": ["DFT, from structures that the learned potential PET-MAD proposed. Each semilocal functional has its own relaxations, and any other method is a single point on those of r²SCAN+rVV10. A barrier is its top over the starting state, so it leaves out the larger climb from any lower structure on the way. Barriers have no measured values. The nearest checks against measurements follow, for r²SCAN+rVV10. The steepest slope of a uniform reversal's energy against its polarisation, on the route where it's least, against the coercive fields along c of (111) HfO2 films with Ce, Y or Zr: 7.7 times as large on 5 values (mark 50%). This missed our marks. Films switch by nuclei and moving walls."], "members": [{"member": "Al", "note": "Its own record lists a doubt. Of two searches for the stress-free polar phase, before any neutral vacancy was added, the less distorted cell was kept, which lay 17% of the way to another phase or variant. The other, at 40%, was 10 meV per formula unit lower in r²SCAN+rVV10.", "r²SCAN+rVV10": 158.8, "r²SCAN": 167.8, "PBEsol": 148.3, "LDA": 146.0, "HSE06": 192.3}, {"member": "Y", "r²SCAN+rVV10": 141.7, "r²SCAN": 151.6, "PBEsol": 144.6, "LDA": 144.9, "HSE06": 169.9}, {"member": "La", "r²SCAN+rVV10": 147.3, "r²SCAN": 157.0, "PBEsol": 147.6, "LDA": 148.3, "HSE06": 175.3}, {"member": "Gd", "r²SCAN+rVV10": 135.9, "r²SCAN": 145.9, "PBEsol": 140.8, "LDA": 140.9, "HSE06": 164.4}], "agreement": {"margin": 2.0, "all methods": {"on_each_member's_sign": {"agree": 4, "disagree": 0}, "on_each_pair's_order": {"agree": 4, "disagree": 1, "too_close_to_tell": 1}}, "r²SCAN against r²SCAN+rVV10": {"on_each_member's_sign": {"agree": 4, "disagree": 0}, "on_each_pair's_order": {"agree": 6, "disagree": 0}, "mean_difference": 9.65, "mean_absolute_difference_as_percent_of_the_mean_size": 6.6, "mean_absolute_difference_in_changes_between_members_as_percent_of_their_mean_size": 4.3}, "PBEsol against r²SCAN+rVV10": {"on_each_member's_sign": {"agree": 4, "disagree": 0}, "on_each_pair's_order": {"agree": 5, "disagree": 0, "too_close_to_tell": 1}, "mean_difference": -0.6, "mean_absolute_difference_as_percent_of_the_mean_size": 3.2, "mean_absolute_difference_in_changes_between_members_as_percent_of_their_mean_size": 65.7}, "LDA against r²SCAN+rVV10": {"on_each_member's_sign": {"agree": 4, "disagree": 0}, "on_each_pair's_order": {"agree": 4, "disagree": 1, "too_close_to_tell": 1}, "mean_difference": -0.9, "mean_absolute_difference_as_percent_of_the_mean_size": 3.8, "mean_absolute_difference_in_changes_between_members_as_percent_of_their_mean_size": 74.8}, "HSE06 against r²SCAN+rVV10": {"on_each_member's_sign": {"agree": 4, "disagree": 0}, "on_each_pair's_order": {"agree": 6, "disagree": 0}, "mean_difference": 29.6, "mean_absolute_difference_as_percent_of_the_mean_size": 20.3, "mean_absolute_difference_in_changes_between_members_as_percent_of_their_mean_size": 22.6}}}, {"quantity": "the barrier on the lowest free path found, in meV per formula unit", "methods_and_checks": ["DFT, from structures that the learned potential PET-MAD proposed. Each semilocal functional has its own relaxations, and any other method is a single point on those of r²SCAN+rVV10. A barrier is its top over the starting state, so it leaves out the larger climb from any lower structure on the way. On a free path the rows of atoms needn't reverse in step, so its barrier depends on the cell's size. The main method is r²SCAN+rVV10. The other methods have only the saddle that is highest in the main one. Barriers have no measured values. The nearest checks against measurements follow, for r²SCAN+rVV10. The steepest slope of a uniform reversal's energy against its polarisation, on the route where it's least, against the coercive fields along c of (111) HfO2 films with Ce, Y or Zr: 7.7 times as large on 5 values (mark 50%). This missed our marks. Films switch by nuclei and moving walls."], "members": [{"member": "Al", "note": "Not every route had a reversed state to search towards. Its own record lists a doubt. Of two searches for the stress-free polar phase, before any neutral vacancy was added, the less distorted cell was kept, which lay 17% of the way to another phase or variant. The other, at 40%, was 10 meV per formula unit lower in r²SCAN+rVV10.", "r²SCAN+rVV10": 40.9, "r²SCAN": 38.8, "PBEsol": 37.9, "LDA": 37.5, "HSE06": 39.1}, {"member": "Y", "r²SCAN+rVV10": 40.8, "r²SCAN": 42.1, "PBEsol": 38.0, "LDA": 31.2, "HSE06": 40.9}, {"member": "La", "note": "Not every route had a reversed state to search towards.", "r²SCAN+rVV10": 39.7, "r²SCAN": 37.7, "PBEsol": 36.8, "LDA": 36.1, "HSE06": 36.7}, {"member": "Gd", "note": "Its own record lists a doubt. ", "r²SCAN": 44.0, "PBEsol": 42.6, "LDA": 39.9, "HSE06": 41.1}]}, {"quantity": "the polarisation that reverses by the tetragonal structure, in μC/cm²", "methods_and_checks": ["DFT, from structures that the learned potential PET-MAD proposed. Each semilocal functional has its own relaxations, and any other method is a single point on those of r²SCAN+rVV10. The nearest checks against measurements follow, for r²SCAN+rVV10. The polarisation by the tetragonal route, against spontaneous ones inferred from Y-doped HfO2 films: 12% off on 3 values (mark 20%). This met our marks. That polarisation, against √3 times the remanent one of (111) HfO2 films with Ce, Y or Zr: 2.1 times as large on 5 values (mark 20%); the changes are 46% off; 2 of 2 go the right way. This missed our marks. A remanent value counts only the part of a film that is polar and switches."], "members": [{"member": "Al", "note": "Its own record lists a doubt. Of two searches for the stress-free polar phase, before any neutral vacancy was added, the less distorted cell was kept, which lay 17% of the way to another phase or variant. The other, at 40%, was 10 meV per formula unit lower in r²SCAN+rVV10.", "r²SCAN+rVV10": 36.4, "r²SCAN": 31.2, "PBEsol": 37.7, "LDA": 41.7}, {"member": "Y", "r²SCAN+rVV10": 46.8, "r²SCAN": 45.3, "PBEsol": 47.4, "LDA": 49.0}, {"member": "La", "r²SCAN+rVV10": 41.0, "r²SCAN": 38.5, "PBEsol": 41.1, "LDA": 42.6}, {"member": "Gd", "r²SCAN+rVV10": 47.0, "r²SCAN": 45.3, "PBEsol": 47.3, "LDA": 49.1}], "agreement": {"margin": 0.3, "all methods": {"on_each_member's_sign": {"agree": 4, "disagree": 0}, "on_each_pair's_order": {"agree": 5, "disagree": 0, "too_close_to_tell": 1}}, "r²SCAN against r²SCAN+rVV10": {"on_each_member's_sign": {"agree": 4, "disagree": 0}, "on_each_pair's_order": {"agree": 5, "disagree": 0, "too_close_to_tell": 1}, "mean_difference": -2.73, "mean_absolute_difference_as_percent_of_the_mean_size": 6.4, "mean_absolute_difference_in_changes_between_members_as_percent_of_their_mean_size": 31.6}, "PBEsol against r²SCAN+rVV10": {"on_each_member's_sign": {"agree": 4, "disagree": 0}, "on_each_pair's_order": {"agree": 5, "disagree": 0, "too_close_to_tell": 1}, "mean_difference": 0.575, "mean_absolute_difference_as_percent_of_the_mean_size": 1.3, "mean_absolute_difference_in_changes_between_members_as_percent_of_their_mean_size": 10.4}, "LDA against r²SCAN+rVV10": {"on_each_member's_sign": {"agree": 4, "disagree": 0}, "on_each_pair's_order": {"agree": 5, "disagree": 0, "too_close_to_tell": 1}, "mean_difference": 2.8, "mean_absolute_difference_as_percent_of_the_mean_size": 6.5, "mean_absolute_difference_in_changes_between_members_as_percent_of_their_mean_size": 29.8}}}, {"quantity": "the polarisation that reverses across the cation planes, in μC/cm²", "methods_and_checks": ["DFT, from structures that the learned potential PET-MAD proposed. Each semilocal functional has its own relaxations, and any other method is a single point on those of r²SCAN+rVV10. The nearest checks against measurements follow, for r²SCAN+rVV10. The polarisation by the tetragonal route, against spontaneous ones inferred from Y-doped HfO2 films: 12% off on 3 values (mark 20%). This met our marks. That polarisation, against √3 times the remanent one of (111) HfO2 films with Ce, Y or Zr: 2.1 times as large on 5 values (mark 20%); the changes are 46% off; 2 of 2 go the right way. This missed our marks. A remanent value counts only the part of a film that is polar and switches."], "members": [{"member": "Al", "note": "Its own record lists a doubt. Of two searches for the stress-free polar phase, before any neutral vacancy was added, the less distorted cell was kept, which lay 17% of the way to another phase or variant. The other, at 40%, was 10 meV per formula unit lower in r²SCAN+rVV10.", "r²SCAN+rVV10": 80.9, "r²SCAN": 83.3, "PBEsol": 79.5, "LDA": 77.8}, {"member": "Y", "r²SCAN+rVV10": 64.1, "r²SCAN": 65.1, "PBEsol": 63.9, "LDA": 64.1}, {"member": "La", "r²SCAN+rVV10": 67.3, "r²SCAN": 68.5, "PBEsol": 67.7, "LDA": 68.1}, {"member": "Gd", "r²SCAN+rVV10": 64.0, "r²SCAN": 65.1, "PBEsol": 64.1, "LDA": 64.2}], "agreement": {"margin": 0.3, "all methods": {"on_each_member's_sign": {"agree": 4, "disagree": 0}, "on_each_pair's_order": {"agree": 5, "disagree": 0, "too_close_to_tell": 1}}, "r²SCAN against r²SCAN+rVV10": {"on_each_member's_sign": {"agree": 4, "disagree": 0}, "on_each_pair's_order": {"agree": 5, "disagree": 0, "too_close_to_tell": 1}, "mean_difference": 1.42, "mean_absolute_difference_as_percent_of_the_mean_size": 2.1, "mean_absolute_difference_in_changes_between_members_as_percent_of_their_mean_size": 8.0}, "PBEsol against r²SCAN+rVV10": {"on_each_member's_sign": {"agree": 4, "disagree": 0}, "on_each_pair's_order": {"agree": 5, "disagree": 0, "too_close_to_tell": 1}, "mean_difference": -0.275, "mean_absolute_difference_as_percent_of_the_mean_size": 0.8, "mean_absolute_difference_in_changes_between_members_as_percent_of_their_mean_size": 10.6}, "LDA against r²SCAN+rVV10": {"on_each_member's_sign": {"agree": 4, "disagree": 0}, "on_each_pair's_order": {"agree": 5, "disagree": 0, "too_close_to_tell": 1}, "mean_difference": -0.525, "mean_absolute_difference_as_percent_of_the_mean_size": 1.5, "mean_absolute_difference_in_changes_between_members_as_percent_of_their_mean_size": 22.1}}}]}